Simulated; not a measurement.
{"step": "CoH(PF3)4* → Co(PF3)4* + H*", "covered_by": "Si*, 20 in the cell, or 12.8 a nm²", "face": "CoSi(100)", "about": "Part of a network of reactions for the thermal atomic layer deposition of CoSi on itself. The slab was cut from the crystal at rev-vdW-DF2's lattice (a = 4.419 Å), and is 7.5 Å thick, with its lowest 50% of atoms held and Co and Si outermost. In rev-vdW-DF2 it had the lowest surface energy, by only 1 to 3%, of 29 endings of 6 low-index faces that aren't polar, each in its smallest cell, at chemical potentials midway between those of the film's equilibria with its two neighbouring solids. In rev-vdW-DF2's tests of this slab with Cl, CO and an adatom, a finer k-mesh than the energies' moved an energy of adsorption by up to 0.008 eV (0.5%), a wider cell (where the site was the same) by 0.005 eV (0.3%), and more held layers by 0.01 eV (0.7%), where the percentages are of those energies' mean size. The clean slab has no moment in rev-vdW-DF2, but r²SCAN+rVV10 has a magnetic state that is 20 meV an atom lower, which isn't used.", "method": "Plane-wave PAW DFT in our DFT code. rev-vdW-DF2 made the structures and vibrations, from starts that learned potentials proposed, and r²SCAN+rVV10, optB88-vdW and RPBE are single points on those structures. optB88-vdW is close kin to rev-vdW-DF2, so their agreement shows little. RPBE has no dispersion, so it binds large fragments too weakly, to the slab and to each other. A star marks what is adsorbed. Energies are electronic, with no zero-point energy unless they say so. PET-MAD ran with D3 dispersion. The slab is Co64Si64, with its lowest 64 atoms held, in a cell of 1.56 nm² by 30 Å, with a dipole correction. Its k-mesh is 2×2 shifted for structures and 2×2 shifted for energies, which are extrapolated from a Gaussian smearing of 0.2 eV. Each energy had a search for lower electronic states. rev-vdW-DF2's also tested for a magnet, and the other methods have spin only where it found one. In a bond or a structure the slab's atoms are marked (s) and the layer's (l), and z is from the slab's highest atom under the layer alone. Atoms count as bonded within 1.22 times the sum of their covalent radii plus 0.1 Å, and hollows of different stacking aren't told apart. Wavenumbers are with the slab held still, so by the reduced mass the stretch of a bond to one of its atoms is too low, by up to about half where that atom is much the lighter. The layer is held still too, so the stretch of a heavy atom's bond to one of its light atoms can be several times too low. The layer serves as the surface. Its atoms stay near their places in the lowest arrangement found in which all touch the slab, and none of the slab's moves by over about 1.8 Å. Each energy is taken against that layer alone. Whatever the equation names is added to the whole layer. Whether such a layer would form, or last at a process's temperature, isn't tested here. Each reactant and product is at its lowest found, in a cell of its own with the whole layer. But CoH(PF3)4* was sought by landing the free molecule, so a lower form may lie behind a barrier. A path may pass through such a form, and the values still count from the given one.", "the_layer_alone_in_rev-vdW-DF2": {"copies_by_their_bonds": {"Si to 1 Co and 1 Si": 10, "Si to 2 Co and 2 Si": 4, "Si to 1 Co and 2 Si": 2, "Si to 2 Co and 3 Si": 2, "Si to 1 Si": 2}, "contacts_of_bonding_length_between_copies": {"Si–Si": 28}}, "search": "The learned potential PET-MAD began 18 scans and 40 guesses with the bonds half made, and refined the lowest. DFT tried 4 of its lowest paths, and a lower one may exist. Moves between sites are taken to be faster than the step.", "known_errors": ["Against 15 barriers of small molecules on Ru, Rh, Ir and NiAl, derived from measurements (three are those of functionals that match molecular beams, one of them RPBE), the mean absolute error was 0.41 eV (46% of the mean size) in rev-vdW-DF2, 0.50 (55%) in r²SCAN+rVV10, 0.35 (39%) in optB88-vdW and 0.16 (18%) in RPBE. On average rev-vdW-DF2 put the 7 from the gas 0.56 eV (77%) too low, the 5 splittings on the surface 0.29 eV (31%) too low and the 3 recombinations 0.28 eV (22%) too high. In rev-vdW-DF2, 29 differences between them of over 0.2 eV (0.87 on average) were 58% off, and 86% had the right sign. So rev-vdW-DF2 missed our pass mark (0.2 eV and 25%, with differences under 50% off and 85% right in sign). RPBE met it. Trends between faces are barely tested. No measured case had a halogen, a precursor or a large ligand, or was on Mo or a silicide.", "In all 26 whole reactions that were checked against tabulated enthalpies (of metal halides, carbonyls and RuO₄), all four methods put the way from the gaseous precursor to the film too far uphill, by a mean 1.6 to 1.9 eV a molecule (47% to 57% of the mean size). Their spread doesn't show this error, and how it's shared among the steps is unknown.", "That check is of clean faces. Among spectators only two values were checked, water's binding among O on Ru and CO's barrier to burning among O on Rh (with 0.44 of a layer, against the measured 0.5), and the mean absolute error was 0.18 eV (20% of the mean size) in rev-vdW-DF2, 0.33 (37%) in r²SCAN+rVV10, 0.18 (21%) in optB88-vdW and 0.27 (30%) in RPBE. These are too few for a pass.", "A lower arrangement may exist. A fragment that is no step's reactant has seldom had such a start.", "Of 161 random states and tops on covered faces, a search twice as long from another seed found one lower by over 0.1 eV for 29 (18%), by 1.12 eV at most, and only a higher one for 25. It found one for 1 of the 2 that had none.", "In 14 random cases with no spin in the narrower cells, VASP's r²SCAN+rVV10 gave the saddles' heights over their two ends within 0.008 eV of this program's on average (1.0% of their mean size), and 0.04 eV at worst."], "outcome": "In DFT a rough band between a minimum of the reactants and one of the products showed no saddle above both, so the top is the highest minimum on it.", "top_above_the_reactants_eV": {"covered": {"rev-vdW-DF2": 0.43, "r²SCAN+rVV10": 0.7, "optB88-vdW": 0.31, "RPBE": 0.58, "range": "0.39 eV, 77% of their mean size (0.39 eV without RPBE)"}, "clean": {"rev-vdW-DF2": 0.28, "r²SCAN+rVV10": 0.32, "optB88-vdW": 0.26, "RPBE": 0.27}}, "top_above_the_free_molecule_eV": {"covered": {"rev-vdW-DF2": -0.26, "r²SCAN+rVV10": 0.0, "optB88-vdW": -0.6, "RPBE": 0.86, "range": "1.46 eV, 340% of their mean size (0.60 eV without RPBE)", "signs": "differ, but only by RPBE's"}, "clean": {"rev-vdW-DF2": -0.44, "r²SCAN+rVV10": -0.51, "optB88-vdW": -0.69, "RPBE": 0.86}}, "top_above_the_products_eV": {"covered": {"rev-vdW-DF2": 1.4, "r²SCAN+rVV10": 1.79, "optB88-vdW": 1.35, "RPBE": 1.34, "range": "0.45 eV, 31% of their mean size (0.44 eV without RPBE)"}}, "reaction_energy_eV": {"covered": {"rev-vdW-DF2": -0.97, "r²SCAN+rVV10": -1.09, "optB88-vdW": -1.04, "RPBE": -0.75, "range": "0.34 eV, 35% of their mean size (0.12 eV without RPBE)", "signs": "agree"}}, "rise_of_the_top_from_the_clean_face_eV": {"rev-vdW-DF2": 0.17, "r²SCAN+rVV10": 0.52, "optB88-vdW": 0.09, "RPBE": 0.0, "range": "0.52 eV, 267% of their mean size (0.43 eV without RPBE)", "signs": "too near zero to tell"}, "rates": {"about": "By transition-state theory, at kT/h over the highest in free energy of the top and the two sides, with no tunnelling, diffusion or count of equivalent paths. Where two fragments meet, a constant is per site, and is to be multiplied by both coverages. The adsorbate's atoms vibrate harmonically on a rigid slab, with imaginary modes and those under 50 cm⁻¹ raised to that, which understates the entropy of what is loosely bound. They leave out the layer's own vibrations and the entropy of its arrangements.", "°C": [200, 300, 400], "forward": {"rev-vdW-DF2_zero_point_change_to_the_top_eV": -0.03, "rev-vdW-DF2_prefactor_over_the_top_at_300_°C_per_s": "1.8e+13", "log10_rate_constant_per_s": {"rev-vdW-DF2": [8.9, 9.8, 10.4], "r²SCAN+rVV10": [6.0, 7.3, 8.3], "optB88-vdW": [10.2, 10.8, 11.2], "RPBE": [7.2, 8.4, 9.2], "range": [4.2, 3.5, 2.9], "range_without_RPBE": [4.2, 3.5, 2.9]}}, "backward": {"rev-vdW-DF2_zero_point_change_to_the_top_eV": -0.06, "rev-vdW-DF2_prefactor_over_the_top_at_300_°C_per_s": "1.8e+14", "log10_rate_constant_per_s": {"rev-vdW-DF2": [-0.2, 2.5, 4.3], "r²SCAN+rVV10": [-4.3, -1.0, 1.4], "optB88-vdW": [0.3, 2.9, 4.6], "RPBE": [0.5, 3.0, 4.8], "range": [4.8, 4.0, 3.4], "range_without_RPBE": [4.6, 3.9, 3.2]}}, "from_the_gas": {"about": "Of an ideal gas that is trapped at every collision, and then either leaves or takes this step, on 15 sites a nm².", "collisions_per_site_and_s_at_10_Pa": [4000.0, 3600.0, 3300.0], "log10_chance_per_collision": {"rev-vdW-DF2": [-1.7, -2.0, -2.1], "r²SCAN+rVV10": [-4.6, -4.3, -4.2], "optB88-vdW": [0.0, 0.0, -0.1], "RPBE": [-13.7, -11.9, -10.6], "range": [13.7, 11.9, 10.5], "range_without_RPBE": [4.6, 4.3, 4.1]}}}, "in_rev-vdW-DF2": {"apart": {"CoH(PF3)4*": "no bond to the slab", "Co(PF3)4*": "Co to 1 Si", "H*": "H to 1 Si"}, "along_the_path": {"before": {"eV_against_the_top_on_the_structures_mesh": -0.3, "parting_Co1–H18_Å": 1.5, "bonded": "no bond to the slab"}, "top": {"eV_against_the_top_on_the_structures_mesh": 0.0, "parting_Co1–H18_Å": 2.38, "bonded": "H to 1 Si"}, "after": {"eV_against_the_top_on_the_structures_mesh": 0.0, "parting_Co1–H18_Å": 2.38, "bonded": "H to 1 Si"}}, "at_the_top": {"bonds_to_the_slab_Å": {"H18–Si(l)": [1.55]}, "own_bonds_Å": {"Co1–P3": 2.05, "F2–P3": 1.6, "P3–F4": 1.59, "P3–F5": 1.62, "Co1–P7": 2.06, "F6–P7": 1.6, "P7–F8": 1.58, "P7–F9": 1.6, "Co1–P11": 2.06, "F10–P11": 1.6, "P11–F12": 1.59, "P11–F13": 1.6, "Co1–P15": 2.06, "F14–P15": 1.58, "P15–F16": 1.58, "P15–F17": 1.58}, "bader_charge_e": -1.13, "bader_charges_e": {"Co1": -0.03, "F2": -0.81, "P3": 2.22, "F4": -0.8, "F5": -0.83, "F6": -0.81, "P7": 2.25, "F8": -0.79, "F9": -0.81, "F10": -0.81, "P11": 2.26, "F12": -0.79, "F13": -0.82, "F14": -0.79, "P15": 2.35, "F16": -0.79, "F17": -0.79}, "work_function_eV": {"the_layer_alone": 4.61, "with_it": 5.71}, "wavenumbers_cm-1": "10 15 18 21 28 29 34 39 39 40 53 55 65 68 73 171 176 179 204 207 210 215 221 222 321 333 337 340 343 343 355 362 378 388 390 487 497 497 499 643 697 720 742 749 761 764 776 780 796 801 822 825 850 1583", "structure_Å": "Co1 0.00 0.00 5.51; F2 -2.96 -0.95 4.82; P3 -1.39 -1.21 4.61; F4 -1.44 -2.77 4.92; F5 -1.49 -1.37 3.01; F6 2.37 -1.97 4.68; P7 1.96 -0.62 5.44; F8 2.76 -0.92 6.77; F9 3.09 0.29 4.75; F10 -1.69 2.68 5.07; P11 -0.25 2.04 5.34; F12 0.12 2.97 6.57; F13 0.53 2.90 4.23; F14 0.32 0.45 8.62; P15 -0.48 -0.31 7.49; F16 -0.38 -1.77 8.10; F17 -1.94 0.02 8.01; H18 0.61 0.11 3.21; Si(l) 1.14 0.22 1.75"}}, "notes": ["CoH(PF3)4* is taken as it lands from the gas, with no full bond from its Co to the slab. A form with one may be much lower, and may be the one in which it lands on another face.", "Some of the clean face's values are from a cell of another width.", "The clean face's top is no saddle.", "In RPBE the reactant lies above the free molecule at this structure, so barriers and rates from that state mean little there."], "run_times": ["a search for a fragment's layers with the learned potential PET-MAD (160 atoms): 7,965 s on 16 vCPUs (AMD EPYC).", "anneals by molecular dynamics, and relaxations with a learned potential, and not DFT (148 atoms): 40 s on one shared H100.", "relaxations with a learned potential, and not DFT (148 atoms): 2 s on one shared H100.", "rev-vdW-DF2 relaxation of a slab in our DFT code, 3 runs (148 atoms): 66 to 351 s each on 16 vCPUs (AMD EPYC, Intel Xeon).", "rev-vdW-DF2 single point on a slab in our DFT code, with a search for lower electronic states, 4 runs (148 to 166 atoms): 72 to 2,711 s each on 16 vCPUs (AMD EPYC, Intel Xeon).", "a search for a fragment's poses with the learned potential PET-MAD (166 atoms): 2,715 s on 16 vCPUs (AMD EPYC).", "a search for a step's saddles with the learned potential PET-MAD (166 atoms): 2,846 s on 16 vCPUs (Intel Xeon).", "rev-vdW-DF2 search for a saddle and its ends in our DFT code, with the learned potential PET-MAD choosing the steps (166 atoms): 14,143 s on 16 vCPUs (Intel Xeon).", "r²SCAN+rVV10 single point on a slab in our DFT code, with a search for lower electronic states, 2 runs (148 to 166 atoms): 501 to 563 s each on 16 vCPUs (Intel Xeon).", "optB88-vdW single point on a slab in our DFT code, with a search for lower electronic states, 2 runs (148 to 166 atoms): 84 to 221 s each on 16 vCPUs (Intel Xeon).", "RPBE single point on a slab in our DFT code, with a search for lower electronic states, 2 runs (148 to 166 atoms): 85 to 134 s each on 16 vCPUs (Intel Xeon).", "rev-vdW-DF2 force constants of an adsorbate by finite differences in our DFT code, 3 runs (166 atoms): 1,726 to 4,919 s each on 16 vCPUs (AMD EPYC, Intel Xeon)."]}